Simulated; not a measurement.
{"formula": "K3LiPu2O9", "space_group": "P-3m1", "property": "relaxed structure and formation energy", "method": {"name": "r²SCAN", "program": "dft", "known_error": "On compounds of Pa to Cm in our tests, with or without rVV10, it missed over 50 measured formation enthalpies by 0.07 to 0.08 eV per atom and 147 volumes by 2.2% on average."}, "notes": ["A learned potential took the relaxation's first steps, and DFT finished it. No distortion of lower symmetry was looked for, except any that an order of spins or orbitals brings, so the crystal may be unstable against one.", "The values with spin–orbit coupling rest on a further run, with no atom moved and the spins started along c. All the others leave it out. With Pa to Cm we haven't tested the coupling's effect on the formation energy against measurement, and it can differ much between functionals and between programs.", "The hull is built from a list of measured and predicted phases of these elements, in the same method. Most of those were relaxed by a learned potential and then loosely by DFT, which in a few left the potential's cell as it was.", "In our tests the cohesive energies of Th to Cm missed by up to 1 eV per atom.", "The density takes Pu's mass number as 244.", "A label such as K1 counts that element's sites, in the structure's order.", "The formation energy is relative to bcc K, bcc Li, distorted δ-Pu (not its usual form, antiferromagnetic in r²SCAN, unlike the real metal) and O₂ molecules.", "Our list of phases has no other structure of this formula, so none was compared.", "A partly filled 5f shell has several states in r²SCAN, and a calculation can end in one that is up to 0.1 eV per atom above the lowest, with another gap and another ranking of the magnetic orders.", "The moments on plutonium are the spins alone, without the orbital moment, which opposes the spin and is usually as large or larger. The real moments on plutonium, and their order, may be quite different, or they may vanish.", "Plutonium has no stable isotope, so this crystal is radioactive.", "With spin–orbit coupling a gap in r²SCAN is usually too narrow, so it needn't be nearer the real one than the gap without.", "r²SCAN can choose the wrong magnetic order, or give one to a crystal that really has none."], "values": {"formation_energy_eV_per_atom": -2.304, "energy_above_hull_meV_per_atom": 44, "cohesive_energy_eV_per_atom": 4.72, "band_gap_eV": 1.56, "gap_is_direct": true, "least_direct_gap_eV": 1.56, "density_g_per_cm3": 5.79, "volume_Å3_per_atom": 14.47, "magnetic_order": "antiferromagnetic", "kind_of_order_is_decided_in_this_method": true, "net_moment_μB_per_formula_unit": 0.0, "formation_energy_with_spin_orbit_eV_per_atom": -2.383, "band_gap_with_spin_orbit_eV": 1.16, "dimensions_of_bonding": 3, "is_polar": false, "nearest_neighbours_Å": {"Pu–O": 1.92, "Li–O": 2.24, "K–O": 2.88}, "neighbours": {"K1": "12 O at 2.94 Å [KO₁₂ cuboctahedron]", "K2": "12 O (3 at 2.88, 6 at 2.95 and 3 at 3.04 Å) [KO₁₂ cuboctahedron]", "Li": "6 O at 2.24 Å [LiO₆ octahedron]", "Pu": "6 O (3 at 1.92 and 3 at 2.10 Å) [PuO₆ octahedron]", "O1": "2 Pu at 2.10 Å (180° apart) and 4 K (2 at 2.94 and 2 at 3.04 Å)", "O2": "1 Pu at 1.92 Å, 1 Li at 2.24 Å and 4 K (1 at 2.88, 1 at 2.94 and 2 at 2.95 Å)"}, "shortest_distances_of_other_pairs_Å": {"K–Pu": 3.49, "K–Li": 3.57}, "lowest_mixture_of_other_formulas": [{"formula": "K4LiPu3O12", "space_group": "Im-3m", "share_of_atoms": 0.857, "formation_energy_eV_per_atom": -2.488, "structure_is_from": "Alexandria"}, {"formula": "KO2", "space_group": "P2_1/c", "share_of_atoms": 0.086, "formation_energy_eV_per_atom": -0.941, "structure_is_from": "the Materials Project"}, {"formula": "Li5PuO6", "space_group": "C2/m", "share_of_atoms": 0.057, "formation_energy_eV_per_atom": -2.358, "structure_is_from": "Alexandria"}], "energy_above_that_mixture_meV_per_atom": 44}, "structure": {"cell": {"a": 5.882, "c": 7.246}, "sites": [["K", "1a", 0, 0, 0], ["K", "2d", "1/3", "2/3", 0.348], ["Li", "1b", 0, 0, 0.5], ["Pu", "2d", "1/3", "2/3", 0.8297], ["O", "3e", 0.5, 0, 0], ["O", "6i", 0.1781, 0.8219, 0.6806]], "relaxed_in": "r²SCAN", "before_relaxation": {"source": "a calculated one from the Alexandria database", "space_group": "P-3m1", "cell": {"a": 5.968, "c": 7.35}, "sites": [["K", "1a", 0, 0, 0], ["K", "2d", "1/3", "2/3", 0.3495], ["Li", "1b", 0, 0, 0.5], ["Pu", "2d", "1/3", "2/3", 0.8321], ["O", "3e", 0.5, 0, 0], ["O", "6i", 0.1787, 0.8213, 0.6825]]}}, "notes_on_the_results": {"notes": ["Through its 6 O, Li shares corners with 6 Pu. Through its 6 O, Pu shares corners with 3 Li and 3 Pu (Pu–O–Pu 180°). That count leaves out K.", "The band gap is direct, at A. r²SCAN puts the filled 5f levels of plutonium too high and the empty ones too low, so the real gap may be much wider than r²SCAN's, as it was by 1.5 to 2 eV in our tests of three dioxides."]}, "run_times": {"relaxation_and_ground_state": ["The learned potential PET-OMat, first guess at the structure, which DFT may not use (15 atoms): 8 s on 4 vCPUs (Intel Xeon).", "r²SCAN single point, 9 runs: from 8 s (15 atoms, 36 k-points, light settings) to 38 s (15 atoms, 4×4×4 k-mesh, spin-polarised) on 4 vCPUs (Intel Xeon), summing to 4.0 min.", "r²SCAN single point, 12 runs (spin-polarised): from 8 s (15 atoms, 36 k-points, light settings) to 47 s (30 atoms, 24 k-points, light settings) on 16 vCPUs, summing to 5.3 min.", "r²SCAN relaxation (15 atoms, 4×4×4 k-mesh, spin-polarised, 5 steps): 43 s on 16 vCPUs (Intel Xeon).", "r²SCAN single point with band energies, 2 runs (15 atoms, 240 k-points, spin-polarised): 19 s (bands at 7 k-points) and 46 s (bands at 40 k-points) on 16 vCPUs.", "r²SCAN single point with band energies (15 atoms, 36 k-points, bands at 8 k-points, spin-polarised): 54 s on 4 vCPUs (Intel Xeon).", "r²SCAN+SOC single point with band energies, 2 runs (15 atoms, 36 k-points): 54 s (bands at 8 k-points) and 4.9 min (with a search for the band edges over many further k-points) on 16 vCPUs (Intel Xeon).", "Together these used 3.8 vCPU-hours."]}}